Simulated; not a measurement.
{"formula": "MgAgGa6", "space_group": "Cmmm", "property": "relaxed structure and formation energy", "method": {"name": "r²SCAN", "program": "dft", "known_error": "On alloys and other crystals with few anions or none in our tests, it missed measured formation enthalpies by 0.05 eV per atom and volumes by 1.5% on average. Its competing phases and elements may have used any of our builds. Put on one zero, their energies agreed within 0.13 meV per atom in nine of ten, but about one magnetic run in fifty ended in another state."}, "notes": ["The hull is built from a list of measured and predicted phases of these elements, in the same method. Most of those were relaxed by a learned potential and then loosely by DFT, which in a few left the potential's cell as it was.", "In our tests the cohesive energies of 22 transition metals missed by 0.4 eV per atom on average, and a compound carries its elements' errors in proportion.", "The states at the Fermi level are averaged over about 0.1 eV.", "A label such as Ga1 counts that element's sites, in the structure's order.", "The formation energy is relative to hcp Mg, fcc Ag and α-Ga.", "Our list of phases has no other structure of this formula, so none was compared."], "values": {"formation_energy_eV_per_atom": 0.074, "energy_above_hull_meV_per_atom": 137, "cohesive_energy_eV_per_atom": 2.63, "band_gap_eV": 0.0, "states_at_fermi_level_per_eV_per_atom": 0.35, "unenhanced_sommerfeld_coefficient_mJ_per_K2_per_mol_of_atoms": 0.81, "density_g_per_cm3": 6.29, "volume_Å3_per_atom": 18.18, "magnetic_order": "none", "dimensions_of_bonding": 3, "is_polar": false, "nearest_neighbours_Å": {"Ga–Ga": 2.65, "Ag–Ga": 2.7, "Mg–Ga": 2.9}, "neighbours": {"Mg": "12 Ga (4 at 2.90, 4 at 3.00 and 4 at 3.09 Å) and 2 Ag at 3.18 Å", "Ag": "8 Ga (4 at 2.70 and 4 at 2.90 Å) and 2 Mg at 3.18 Å", "Ga1": "6 Ga (4 at 2.87 and 2 at 3.18 Å), 2 Mg at 2.90 Å and 2 Ag at 2.90 Å", "Ga2": "5 Ga (1 at 2.65, 2 at 2.74 and 2 at 3.14 Å), 2 Ag at 2.70 Å and 2 Mg at 3.00 Å", "Ga3": "10 Ga at 2.74 to 3.29 Å and 2 Mg at 3.09 Å"}, "lowest_mixture_of_other_formulas": [{"formula": "Mg2Ga5", "space_group": "I4/mmm", "share_of_atoms": 0.438, "formation_energy_eV_per_atom": -0.137, "structure_is_from": "the Materials Project"}, {"formula": "Ga", "share_of_atoms": 0.396}, {"formula": "Ag3Ga", "space_group": "R3", "share_of_atoms": 0.167, "formation_energy_eV_per_atom": -0.014, "structure_is_by_analogy": true}], "energy_above_that_mixture_meV_per_atom": 137}, "structure": {"cell": {"a": 6.364, "b": 9.715, "c": 4.705}, "sites": [["Mg", "2a", 0, 0, 0], ["Ag", "2b", 0.5, 0, 0], ["Ga", "4e", 0.25, 0.25, 0], ["Ga", "4h", 0.2919, 0, 0.5], ["Ga", "4j", 0, 0.207, 0.5]], "relaxed_in": "r²SCAN", "before_relaxation": {"source": "a calculated one from the Alexandria database", "space_group": "Cmmm", "cell": {"a": 6.904, "b": 9.757, "c": 4.5}, "sites": [["Mg", "2a", 0, 0, 0], ["Ag", "2b", 0.5, 0, 0], ["Ga", "4e", 0.25, 0.25, 0], ["Ga", "4h", 0.2857, 0, 0.5], ["Ga", "4j", 0, 0.2184, 0.5]]}}, "notes_on_the_results": {"notes": ["DFT reaches this structure both by itself and after a learned potential has taken the relaxation's first steps. No distortion of lower symmetry was looked for, except any that an order of spins or orbitals brings, so the crystal may be unstable against one.", "No moments survive from a start with parallel spins."]}, "run_times": {"relaxation_and_ground_state": ["The learned potential PET-MAD, first guess at the structure, which DFT may not use (8 atoms): 13 s on 4 vCPUs (Intel Xeon).", "r²SCAN single point, 5 runs (8 atoms): from 8 s (72 k-points, spin-polarised) to 16 s (672 k-points) on 4 vCPUs (AMD EPYC), summing to 51 s.", "r²SCAN relaxation, 4 runs (8 atoms): from 10 s (256 k-points, 6 steps) to 16 s (288 k-points, 14 steps) on 16 vCPUs (AMD EPYC), summing to 50 s.", "r²SCAN relaxation (8 atoms, 90 k-points, 7 steps): 15 s on 4 vCPUs (AMD EPYC).", "r²SCAN single point with band energies (8 atoms, 288 k-points, bands at 250 k-points): 10 s on 16 vCPUs (AMD EPYC).", "Together these used 21 vCPU-minutes."]}}